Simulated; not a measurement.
{"formula": "SrCo2V2O8", "space_group": "I4_1cd", "property": "spontaneous polarisation and its reversal", "method": {"name": "r²SCAN+U (U = 2.3 eV on Co and 1 eV on V), by the Berry phase along a path from a relaxed non-polar structure, at 0 K", "program": "The DFT code, with our own scripts for that structure, the path, the branch and the barrier", "known_error": "In our tests on 22 ferroelectric phases, the polarisation at 0 K was typically 28% from the one measured at finite temperature and usually too high, by half or more in all five with barriers under 5 meV per atom. At worst it was 6.6 times the measured one in SrBi₂Ta₂O₉ and 3.5 times in Sn₂P₂S₆, or 1.9 and 2.3 times other published values, which we took up only after seeing those misses. No measurement tests the barrier or the field."}, "notes": ["The polarisation is the change from the reference, a non-polar structure halfway to the reversed crystal, on the one branch that the Berry phase follows over 7 points of a path from there to the crystal, which are interpolated and not relaxed. It is the charge that this route carries, and one that moves other atoms, or turns whole molecules, can give another size or the opposite sign.", "The shifts of the crystal's sites run from the reference to the crystal, and are measured from the mean of the O atoms.", "The reference is the top of the path. Another route could be easier.", "References were sought only in the crystal's primitive cell. An antipolar order that needs a larger cell wasn't tried, and could lie far lower, even below the crystal.", "The remaining notes are on the crystal's structure and ground state.", "In our tests on oxides, the gap in r²SCAN with a U missed measured ones by 0.5 eV on average, and was about as often too wide as too narrow.", "r²SCAN+U can choose the wrong magnetic order, or give one to a crystal that really has none."], "caution": "Some of these results are doubtful; see the notes after them.", "structure": {"cell": {"a": 12.256, "c": 8.457}, "sites": [["Sr", "8a", 0, 0, 0], ["Co", "16b", 0.1666, 0.1702, 0.2883], ["V", "16b", 0.0796, 0.2616, 0.9178], ["O", "16b", 0.0007, 0.173, 0.3197], ["O", "16b", 0.0035, 0.3554, 0.5076], ["O", "16b", 0.1559, 0.1831, 0.048], ["O", "16b", 0.1594, 0.332, 0.782]], "relaxed_in": "r²SCAN+U (U = 2.3 eV on Co and 1 eV on V)", "starting_structure": "a calculated one from the Materials Project"}, "values": {"spontaneous_polarisation_μC_per_cm2": 8.5, "switching_barrier_upper_bound_meV_per_atom": 1.5, "polar_well_depth_upper_bound_meV_per_atom": null, "ideal_switching_field_upper_bound_MV_per_cm": null, "its_components_along_the_axes_μC_per_cm2": {"c": -8.5}, "quanta_between_branches_μC_per_cm2": {"c": 21.3}, "shifts_along_the_polarisation_Å": {"Sr": 0.33, "Co": 0.01, "V": -0.03, "O1": 0.0, "O2": 0.01, "O3": -0.01, "O4": 0.0}, "reference_band_gap_eV": 2.8, "reference_energy_above_the_crystal_meV_per_atom": null, "reference_structure": {"space_group": "I4_1/acd", "origin_choice": 2, "cell": {"a": 12.258, "c": 8.428}, "sites": [["Sr", "8a", 0, 0.25, 0.375], ["Co", "16f", 0.1685, 0.4185, 0.125], ["V", "16e", 0.079, 0, 0.25], ["O", "32g", 0.0021, 0.0916, 0.6555], ["O", "32g", 0.1574, 0.0748, 0.3827]]}}, "ground_state": {"method": "r²SCAN+U", "program": "dft", "energy_above_hull_meV_per_atom": 0, "magnetic_order": "antiferromagnetic"}, "notes_on_the_results": {"notes": ["Relaxed with its symmetry held, the reference came out 1.5 meV per atom above the crystal. It is given with its own axes, origin and order of sites.", "The ideal field, which is too unsure to be given as a value, came out as 3.7 MV/cm, from the path's steepest slope of the energy against the polarisation, with the whole crystal turning over at once. Real crystals switch at far lower fields, by moving the walls between domains, if they don't break down first.", "The path has a gap at every point that was calculated.", "With a U this crystal's electrons have several states, which weren't searched again in the reference. That could therefore lie lower, so its energy, the well's depth and the field aren't given as values. Where a reference slides back into the crystal, it is relaxed again from a symmetric filling of the orbitals, which can leave it tens of meV per atom too high."]}, "run_times": {"this_property": ["r²SCAN+U relaxation (52 atoms, 3×3×3 k-mesh, spin-polarised, 5 steps): 2.2 min on 16 vCPUs (Intel Xeon).", "r²SCAN+U single point (52 atoms, 81 k-points, spin-polarised): 2.3 min on 16 vCPUs (Intel Xeon).", "r²SCAN+U single point with band energies, 2 runs (52 atoms, 81 k-points, spin-polarised): 2.9 min (bands at 4 k-points) and 3.1 min (bands at 32 k-points) on 16 vCPUs (Intel Xeon).", "r²SCAN+U single point with Berry-phase polarisation, 7 runs (52 atoms, 3×3×3 k-mesh, spin-polarised): 28 s to 2.0 min each on 16 vCPUs, summing to 7.8 min.", "Together these used 4.8 vCPU-hours."]}}